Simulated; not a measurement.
{"formula": "Ca2Au2Ge", "space_group": "C2/c", "property": "electric field gradients and quadrupole couplings", "method": {"name": "r²SCAN", "program": "dft", "known_error": "These runs use's own PAW data, which differ from the ground state's."}, "notes": ["The gradients are for atoms at rest. Vzz is the tensor's principal value of largest size. A coupling is the size of eQVzz/h, for the isotope's tabulated quadrupole moment Q (Stone, IAEA, INDC(NDS)-0833, 2021).", "Spin–orbit coupling is left out, which can move the gradients at and beside Au. In our tests it moved some heavy elements' by next to nothing, and Bi's in Bi₂Se₃ by over half."], "caution": "Some of these results are doubtful; see the notes after them.", "values": {"sites": {"Ca": {"Vzz_1e21_V_per_m2": 1.03, "asymmetry": 0.97, "isotope": "43Ca", "quadrupole_coupling_size_MHz": 1.01, "highest_NQR_line_MHz": 0.195}, "Au": {"Vzz_1e21_V_per_m2": 41.5, "asymmetry": 0.33, "Vzz_axis": "at 87° to its shortest bond (to Ge)", "isotope": "197Au", "quadrupole_coupling_size_MHz": 548, "highest_NQR_line_MHz": 279}, "Ge": {"Vzz_1e21_V_per_m2": 4.12, "asymmetry": 0.51, "isotope": "73Ge", "quadrupole_coupling_size_MHz": 19.5, "highest_NQR_line_MHz": 3.19}}}, "structure": {"cell": {"a": 10.039, "b": 5.78, "c": 8.06, "beta": 106.91}, "sites": [["Ca", "8f", 0.154, 0.131, 0.1508], ["Au", "8f", 0.1294, 0.3786, 0.484], ["Ge", "4e", 0, 0.6958, 0.25]], "relaxed_in": "r²SCAN", "starting_structure": "a calculated one from the Alexandria database"}, "ground_state": {"method": "r²SCAN", "program": "dft", "energy_above_hull_meV_per_atom": 77, "magnetic_order": "none"}, "notes_on_the_results": {"notes": ["By Löwdin's projections in the DFT code, Au's d orbitals hold 9.66 electrons, and dxy + dx²−y² − (dxz + dyz)/2 − dz² is −0.01, with z along the axis of Vzz. These counts move charge from anions to cations, so they compare only between sites with like neighbours, and to about 0.03 electron. A positive imbalance makes Vzz more positive, but uneven p orbitals, which aren't counted, often outweigh it.", "The gradient at Au is less sure than the known error says. Those of linear gold(I) were 11 to 38% too small, and those of square-planar gold(III) up to 1.9 mm/s off, most of all where the measured one is near zero.", "At Ca and Ge, a coarser mesh of k-points may change the gradient by up to a quarter, or by 0.04 × 10²¹ V/m² where it is small.", "Where the asymmetry is near 1, Vzz's sign and axis say little."]}, "run_times": {"this_property": ["r²SCAN single point with electric field gradients (10 atoms, 1,764 k-points): 85 s on 16 vCPUs (Intel Xeon).", "r²SCAN single point with electric field gradients on a coarser k-mesh as a check (10 atoms, 810 k-points): 1.9 min on 4 vCPUs (Intel Xeon).", "r²SCAN single point (10 atoms, 400 k-points): 24 s on 16 vCPUs (Intel Xeon).", "Together these used 37 vCPU-minutes."]}}